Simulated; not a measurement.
{"formula": "TlPdI2Br6", "space_group": "P1", "property": "magnetic ground state among collinear orders", "method": {"name": "r²SCAN+rVV10", "program": "dft", "known_error": "On insulators without a U in our tests, it told rightly whether a magnet has a net moment or is an antiferromagnet in 124 of 135, missed measured ordered moments by 0.4 μB on average, and gave an order to 9 of 22 that really have none. Its competing phases and elements may have used any of our builds. Put on one zero, their energies agreed within 0.13 meV per atom in nine of ten, but about one magnetic run in fifty ended in another state."}, "notes": ["The moments are spins alone, and a site's is that within a sphere whose radius is about 0.4 of its atom's shortest bond.", "A label such as Br2 counts that element's sites, in the structure's order.", "The values with spin–orbit coupling rest on a further run, with no atom moved and the spins started along c. All the others leave it out.", "Without a U, the gap in r²SCAN+rVV10 of a compound with moments on an open d shell can be several times too narrow."], "caution": "Some of these results are doubtful; see the notes after them.", "values": {"magnetic_order": "antiferromagnetic", "kind_of_order_is_decided_in_this_method": true, "net_moment_μB_per_formula_unit": 0.0, "site_moments_μB": {"Pd": [0.38, -0.38], "Br2": [0.08, -0.08], "Br5": [0.1, -0.1]}, "with_spin_orbit": {"sizes_of_spin_moments_μB": {"Pd": 0.38}}, "without_it_on_the_same_k_points": {"sizes_of_spin_moments_μB": {"Pd": 0.38}}, "list_of_orders": [{"order": "the ground state's order (spins opposed in all of the Pd–Pd pairs at 7.03 Å, all at 7.33 Å and all at 8.41 Å)", "energy_meV_per_magnetic_atom": -35}, {"order": "spins opposed in none of the Pd–Pd pairs at 7.03 Å, none at 7.33 Å and all at 8.41 Å", "energy_meV_per_magnetic_atom": -31}, {"order": "spins opposed in all of the Pd–Pd pairs at 7.03 Å, none at 7.33 Å and none at 8.41 Å", "energy_meV_per_magnetic_atom": -3.7}, {"order": "spins opposed in none of the Pd–Pd pairs at 7.03 Å, all at 7.33 Å and none at 8.41 Å", "energy_meV_per_magnetic_atom": -3.7}, {"order": "parallel spins", "energy_meV_per_magnetic_atom": 0}]}, "structure": {"cell": {"a": 7.328, "b": 7.034, "c": 8.597, "alpha": 67.17, "beta": 63.16, "gamma": 71.27}, "sites": [["Tl", "1a", 0, 0, 0], ["Pd", "1a", 0.4794, 0.6222, 0.338], ["I", "1a", 0.2915, 0.4897, 0.9843], ["I", "1a", 0.6987, 0.0183, 0.714], ["Br", "1a", 0.2191, 0.9317, 0.2641], ["Br", "1a", 0.2215, 0.5462, 0.6869], ["Br", "1a", 0.2979, 0.3874, 0.3255], ["Br", "1a", 0.6536, 0.8403, 0.3731], ["Br", "1a", 0.7263, 0.6734, 0.9914], ["Br", "1a", 0.7659, 0.3192, 0.3864]], "relaxed_in": "r²SCAN+rVV10", "starting_structure": "a calculated one from the Alexandria database"}, "ground_state": {"method": "r²SCAN+rVV10", "program": "dft", "energy_above_hull_meV_per_atom": 97}, "notes_on_the_results": {"notes": ["By their coarse meshes of k-points, the list's energies can be several meV off.", "The crystal's relaxation moved far from the starting structure.", "Spins are opposed in all of the Pd–Pd pairs at 7.03 Å and in all at 7.33 Å. The spins form alternating (110) layers, 5.0 Å apart. With its spins parallel, the net moment is 0.91 μB per formula unit, which counts the spin outside the spheres too.", "This is the lowest state found from 18 collinear starts. The list's distances and energies, per Pd, are from rougher runs with fewer k-points, on one structure close to the final one. With the two compared states relaxed and with the full k-points, this state lies 31 meV per Pd below parallel spins."]}}